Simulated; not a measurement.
{"formula": "FrCeTe2", "space_group": "R-3m", "property": "refractive index and optical absorption", "method": {"name": "r²SCAN+rVV10 by independent particles, moved to HSE06's gap, without excitons, local fields, phonons or spin–orbit coupling", "program": "dft", "known_error": "We have no test on magnets, and in our tests on 54 other crystals with direct gaps over 1.2 eV, it missed the refractive index measured below the gap by 3% on average."}, "notes": ["Spin–orbit coupling, which is left out, splits a partly filled f shell, and may change the gap and this spectrum markedly.", "The onsets share the error of HSE06's gap. We have no test on such magnets, and in our tests on 44 magnetic insulators of 3d metals HSE06 missed the measured gap by 0.7 eV on average.", "The remaining notes are on the crystal's structure and ground state.", "Two compounds that might be among its lowest competing phases, Fr₃Ce₁₁Te₁₈ (structure by analogy, space group C2/m, with 32 atoms in its primitive cell) and FrCe₃Te₅ (structure by analogy, space group Pnma, with 36 atoms in its primitive cell), went uncalculated, so the energy above the hull may be too low.", "Nearly all the compounds of Fr from which the hull is built are copies of like elements' compounds, so a missing competing phase is likelier than usual.", "r²SCAN leaves the 4f electron of trivalent Ce at the Fermi level, which can make an insulator a metal. A partly filled 4f shell has several states in r²SCAN, and a calculation can end in one that is up to 0.1 eV per atom above the lowest.", "r²SCAN+rVV10 can choose the wrong magnetic order, or give one to a crystal that really has none."], "caution": "Some of these results are doubtful; see the notes after them.", "structure": {"cell": {"a": 4.694, "c": 27.074}, "sites": [["Fr", "3a", 0, 0, 0], ["Ce", "3b", 0, 0, 0.5], ["Te", "6c", 0, 0, 0.2308]], "relaxed_in": "r²SCAN+rVV10", "starting_structure": "a guess, made by putting other elements into another crystal's structure, with its cell estimated from like compounds, by learned potentials and a fit to DFT's volumes"}, "values": {"refractive_index_at_long_wavelengths": 2.28, "electronic_permittivity": 5.21, "refractive_index_at_589_nm": 2.43, "refractive_index_at_589_nm_by_polarisation": {"across c": 2.46, "along c": 2.35}, "birefringence_at_long_wavelengths": 0.077, "birefringence_at_589_nm": 0.112, "abbe_number": null, "onset_of_direct_absorption_at_1_per_μm_eV": 3.4, "onset_above_band_gap_eV": 1.18, "onset_of_direct_absorption_at_10_per_μm_eV": 3.57, "direct_absorption_at_589_nm_per_μm": 0, "efficiency_of_an_ideal_solar_cell_0.5_μm_thick_by_direct_absorption_percent": 6.3}, "ground_state": {"method": "r²SCAN+rVV10", "program": "dft", "energy_above_hull_meV_per_atom": 0, "magnetic_order": "antiferromagnetic"}, "notes_on_the_results": {"notes": ["Every transition is moved up by 1.31 eV, which makes the least direct gap 2.32 eV, as in HSE06. The band gap in HSE06 is 2.22 eV, and without phonons nothing is absorbed between the two.", "The transition across r²SCAN+rVV10's least direct gap is forbidden or nearly so: its Kane energy 2|p|²/m is under 0.01 eV. The first transition at that point whose mean Kane energy is 1 eV or more lies 2.92 eV higher.", "Direct absorption that is under 1 per μm, but can still matter in a thick piece, begins at the least direct gap of 2.32 eV.", "Some polarisation reaches 1 per μm at 2.41 eV, but from 2.45 to 3.07 eV none does, and only at 3.42 eV do they all. By axis, it is first reached at 3.09 eV across c and 3.42 eV along c. In between, the strongest absorption falls back to 0.36 per μm, at 2.57 eV.", "Up to 9 eV, the mean ε₂, smoothed by 0.1 eV, has peaks of 8.1 at 4.3 eV and 7.8 at 6.9 eV.", "The mean index rises by 0.1165 from 656 to 486 nm, for an Abbe number of 12.3, which doesn't count, since the crystal absorbs at or near those wavelengths.", "Sunlight (AM1.5G) offers 10.2 mA/cm² above the band gap of 2.22 eV, of which a film 500 nm thick on a mirror, with no reflection at its front, absorbs 3.6 by direct transitions. With only the radiative loss of a perfect absorber with that gap, a film's efficiency would be 6.3%. That is as uncertain as the absorption near the edge.", "The shift exceeds the gap that it corrects, so the strength of the absorption near the edge is uncertain. Where that absorption is strong, the index is uncertain too, even at long wavelengths. In a magnet one shift for all transitions is crude, and those within an ion's own shell, which colour many such crystals, are missing. If p, d or f levels of Te form a band edge, spin–orbit coupling mixes them, which can brighten a weak or forbidden transition, though not one that parity forbids, and can shrink the spread between polarisations. r²SCAN+rVV10 misplaces the f levels of Ce, so the transitions from or to them are unreliable.", "The order of its spins splits polarisations that the given structure makes alike, so the spread of the onsets is unsure, and the birefringence may owe something to that order.", "A weaker band lies below the main absorption, and the onset at 1 per μm may be either's.", "The remaining notes are on the crystal's structure and ground state.", "Beside the open 4f shell of trivalent Ce, the gap in r²SCAN+rVV10 usually opens at the 4f levels, and one of this size was typically a third of HSE06's in our tests."]}, "run_times": {"this_property": ["HSE06 single point with band energies (8 atoms, 25 k-points, bands at 5 k-points, spin-polarised): 5.6 min on 32 vCPUs (Intel Xeon).", "r²SCAN+rVV10 single point with independent-particle optics, 2 runs (8 atoms, 128 k-points, spin-polarised): 1.7 min (1 k-point for the optics, 40 empty bands) and 37 min (82 empty bands, k·p interpolation between the k-points) on 16 vCPUs (Intel Xeon).", "Together these used 13 vCPU-hours."]}}